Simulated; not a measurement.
{"formula": "BaMg3GeN4", "space_group": "Cm", "property": "phonon spectrum", "method": {"name": "harmonic phonons by finite displacements in r²SCAN", "program": "The DFT code for the forces and phonopy 4.13 for the interpolation, with our own scripts for the force constants and sums", "known_error": "In our tests of r²SCAN on insulators without moments, the highest optical frequency at Γ, without any longitudinal shift, was typically 1.3% from the measured one (91 crystals) and the entropy at 298 K 1.2% (62), with nine in ten within about 6 and 4%, but one soft polar mode was 30% too low."}, "notes": ["The force constants are from frozen waves at 6 distinct wavevectors, on a superlattice that is at least 6 Å across.", "The LO–TO splitting is from Born charges and ε∞ found by perturbation theory with r²SCAN.", "The optical frequencies at Γ are without the shift of the longitudinal modes.", "On a superlattice under 10 Å across the displacements may be off by 5% or more, since it has few of the long waves on which they rest.", "The sums over the modes are given whether or not the crystal survives to each temperature, and leave out anharmonicity and thermal expansion.", "An instability between the calculated wavevectors could be missed, as could a weak one to a uniform strain.", "The Debye temperature is that of a Debye spectrum with the same mean frequency, and can lie far from the usual one, which rests on the sound waves.", "The dispersion's lines are in the reciprocal axes of the conventional cell, and run from Γ up to the wave that doubles the primitive cell. A point with * is interpolated, which is least sure for the lowest branches, and can make a real mode imaginary. At ζ = 0 the longitudinal modes have their shift for that direction. On a superlattice under 10 Å across, a low mode with * can be off by half or more, as one was in our test of HfVGe.", "Wavevectors q are in the reciprocal axes of the conventional cell.", "The remaining notes are on the crystal's structure and ground state.", "The gap in r²SCAN is typically 20 to 30% too narrow, by our tests."], "structure": {"cell": {"a": 11.927, "b": 3.425, "c": 8.448, "beta": 134.58}, "sites": [["Ba", "2a", 0, 0, 0], ["Mg", "2a", 0.1858, 0, 0.5604], ["Mg", "2a", 0.3807, 0, 0.202], ["Mg", "2a", 0.6517, 0, 0.8329], ["Ge", "2a", 0.8116, 0, 0.4483], ["N", "2a", 0.259, 0, 0.8624], ["N", "2a", 0.4059, 0, 0.6244], ["N", "2a", 0.6205, 0, 0.3739], ["N", "2a", 0.7862, 0, 0.2087]], "relaxed_in": "r²SCAN", "starting_structure": "a calculated one, made by putting other elements into a structure from the Materials Project or the Crystallography Open Database and relaxing it with the learned potential PET-OMat"}, "values": {"has_imaginary_modes": false, "highest_frequency_cm-1": 770, "optical_frequencies_at_gamma_cm-1": [89, 118, 128, 175, 196, 227, 260, 271, 278, 299, 322, 345, 392, 421, 429, 476, 492, 521, 534, 546, 555, 588, 654, 739], "highest_longitudinal_frequency_at_gamma_cm-1": 770, "frequencies_at_zone_boundary_cm-1": {"q = (0, 0, 1/2)": [64, 74, 104, 114, 128, 169, 173, 192, 222, 249, 250, 289, 293, 307, 359, 393, 410, 450, 483, 508, 521, 533, 555, 573, 646, 653, 759], "q = (1, 0, 1/2)": [64, 72, 116, 126, 146, 153, 161, 178, 224, 254, 257, 275, 284, 304, 370, 395, 409, 438, 490, 513, 522, 533, 553, 555, 620, 717, 752], "q = (1, 0, 0)": [67, 101, 102, 116, 126, 148, 178, 218, 227, 234, 258, 287, 288, 331, 349, 383, 395, 408, 467, 522, 532, 538, 555, 574, 602, 705, 754], "q = (1/2, 1/2, 1/2)": [83, 88, 129, 173, 179, 201, 217, 238, 264, 285, 299, 323, 343, 354, 373, 406, 425, 459, 464, 489, 499, 547, 575, 588, 601, 651, 709], "q = (1/2, 1/2, 0)": [84, 86, 132, 168, 175, 203, 231, 243, 250, 272, 310, 326, 341, 368, 372, 387, 435, 454, 466, 483, 493, 547, 584, 592, 596, 652, 708]}, "dispersion_cm-1": {"(ζ, 0, 0)": {"ζ = 0": [0, 0, 0, 89, 118, 142, 178, 196, 231, 260, 274, 278, 306, 331, 351, 392, 426, 446, 492, 504, 521, 534, 555, 588, 601, 697, 742], "ζ = 1/2*": [59, 64, 94, 105, 118, 164, 185, 188, 224, 241, 248, 287, 293, 341, 347, 392, 407, 433, 485, 519, 521, 533, 556, 580, 604, 699, 750], "ζ = 1": [67, 101, 102, 116, 126, 148, 178, 218, 227, 234, 258, 287, 288, 331, 349, 383, 395, 408, 467, 522, 532, 538, 555, 574, 602, 705, 754]}, "(0, ζ, 0)": {"ζ = 0": [0, 0, 0, 102, 118, 128, 175, 206, 227, 263, 271, 278, 299, 322, 345, 421, 429, 450, 476, 492, 522, 544, 546, 588, 654, 675, 739], "ζ = 1/2*": [86, 90, 131, 165, 193, 207, 230, 244, 252, 279, 297, 319, 330, 365, 371, 398, 436, 456, 462, 478, 503, 545, 580, 583, 609, 650, 708], "ζ = 1": [67, 101, 102, 116, 126, 148, 178, 218, 227, 234, 258, 287, 288, 331, 349, 383, 395, 408, 467, 522, 532, 538, 555, 574, 602, 705, 754]}, "(0, 0, ζ)": {"ζ = 0": [0, 0, 0, 89, 122, 136, 181, 196, 247, 260, 272, 278, 300, 334, 357, 392, 428, 430, 486, 508, 521, 534, 555, 559, 651, 661, 758], "ζ = 1/4*": [49, 54, 81, 96, 121, 144, 185, 191, 235, 253, 262, 285, 297, 322, 358, 393, 417, 440, 486, 508, 521, 533, 555, 566, 650, 656, 758], "ζ = 1/2": [64, 74, 104, 114, 128, 169, 173, 192, 222, 249, 250, 289, 293, 307, 359, 393, 410, 450, 483, 508, 521, 533, 555, 573, 646, 653, 759]}}, "density_of_states": {"bin_width_cm-1": 40, "percent_of_modes": [0, 3, 8, 6, 7, 6, 7, 8, 7, 6, 6, 6, 6, 6, 7, 3, 3, 3, 2, 0]}, "mean_frequency_cm-1": 360, "mean_frequency_by_element_cm-1": {"Ba": 103, "Mg": 332, "Ge": 246, "N": 475}, "debye_temperature_of_the_mean_frequency_K": 691, "widest_gap_cm-1": 0, "zero_point_energy_meV_per_atom": 67.0, "vibrational_free_energy_meV_per_atom": {"50 K": 67, "100 K": 65, "200 K": 57, "298 K": 41, "600 K": -43, "1000 K": -210}, "vibrational_entropy_J_per_K_mol_atoms": {"50 K": 1.1, "100 K": 4.4, "200 K": 11.9, "298 K": 18.7, "600 K": 33.7, "1000 K": 45.9}, "isochoric_heat_capacity_J_per_K_mol_atoms": {"50 K": 2.6, "100 K": 7.3, "200 K": 14.9, "298 K": 19.0, "600 K": 23.1, "1000 K": 24.3}, "isochoric_specific_heat_at_298_K_J_per_g_K": 0.505, "mean_on_site_force_constant_N_per_m": {"Ba": 104, "Mg": 181, "Ge": 344, "N": 206}, "rms_displacement_along_one_axis_at_298_K_Å": {"Ba": 0.082, "Mg": 0.075, "Ge": 0.061, "N": 0.075}, "rms_displacement_along_one_axis_at_0_K_Å": {"Ba": 0.036, "Mg": 0.05, "Ge": 0.035, "N": 0.055}, "rms_displacement_by_axis_at_298_K_Å": {"Ba": {"a": 0.083, "b": 0.079, "c": 0.085}, "Mg": {"a": 0.076, "b": 0.07, "c": 0.078}, "Ge": {"a": 0.059, "b": 0.063, "c": 0.059}, "N": {"a": 0.075, "b": 0.071, "c": 0.075}}}, "ground_state": {"method": "r²SCAN", "program": "dft", "energy_above_hull_meV_per_atom": 17, "magnetic_order": "none"}, "notes_on_the_results": {"notes": ["The zone's boundary is listed only where a wave doubles the cell. The softest mode there has 96% of its kinetic energy on Ba, and moves the atoms mostly along b. Ba moves furthest.", "The spectrum has no gap wider than 6 cm⁻¹."]}, "run_times": {"this_property": ["r²SCAN single point, 37 runs (9 atoms, 192 k-points): 15 to 23 s each on 4 vCPUs (AMD EPYC), summing to 12 min.", "r²SCAN single point, 108 runs (18 atoms, 96 k-points): 9 to 18 s each on 16 vCPUs (AMD EPYC), summing to 22 min.", "r²SCAN DFPT permittivity and Born charges with their ground state (9 atoms, 144 k-points, further k-points of its own for the field's response): 31 s on 16 vCPUs (AMD EPYC).", "phonopy, phonon spectrum and thermal properties from given force constants (9 atoms): 3 s on 4 vCPUs (AMD EPYC).", "phonopy, phonon density of states from given force constants (9 atoms): 2 s on 4 vCPUs (AMD EPYC).", "phonopy, phonon dispersion from given force constants (9 atoms): 1 s on 4 vCPUs (AMD EPYC).", "Together these used 6.9 vCPU-hours."]}}